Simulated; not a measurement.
{"formula": "HoCoO3", "space_group": "Pnma", "property": "relaxed structure and ground state", "method": {"name": "MS2", "program": "VASP 6.6.1", "in_general": "The crystal is relaxed with density functional theory in VASP, a plane-wave PAW code, using MS2, a meta-GGA functional, with spin. DFT starts from a learned potential's guess (PET-MAD or PET-OMat) where that lies near the starting structure, and from the starting structure too where the guess goes far. A few collinear magnetic orders are tried wherever a moment survives, and the relaxation keeps the starting symmetry unless such an order lowers it. All this is at 0 K, for perfectly ordered crystals, without zero-point energy, spin–orbit coupling, a Hubbard U or long-range dispersion forces. VASP gives the energies, forces and stresses, and our own optimiser moves the atoms and the cell, with the stress corrected for the finite cutoff. In our tests, runs on one structure settled in states up to 0.17 eV per atom apart, and volumes were up to 8% too small.", "caveats": ["Holding 4f in the core can leave false steps in formation energy against La and Lu, which keep it in the valence. We haven't measured them in MS2. A frozen 4f shell overstates the lanthanides' contraction. In our r²SCAN tests against measured cells, insulators' volumes were typically 2% too large with Pr or Nd and 1 to 2% too small with Dy to Tm, against 0.5% too large with Y, La or Lu.", "Our PAW files hold the 4f electrons of Ho in the core, as those of a trivalent ion, so its 4f moments and levels are left out unless a method treats that shell by name."]}, "notes": ["Ho is calculated as trivalent, with its 4f electrons held in the core, so their moment and levels are left out.", "Holding 4f in the core can leave false steps in formation energy against La and Lu, which keep it in the valence. We haven't measured them in MS2. A frozen 4f shell overstates the lanthanides' contraction. In our r²SCAN tests against measured cells, insulators' volumes were typically 2% too large with Pr or Nd and 1 to 2% too small with Dy to Tm, against 0.5% too large with Y, La or Lu."], "structure": {"cell": {"a": 5.384, "b": 7.335, "c": 5.094}, "sites": [["Ho", "4c", 0.0704, 0.25, 0.4797], ["Co", "4a", 0, 0, 0], ["O", "4c", 0.4707, 0.25, 0.6029], ["O", "8d", 0.1994, 0.5521, 0.694]], "relaxed_in": "MS2", "starting_structure": "a measured one from the Crystallography Open Database", "before_relaxation": {"space_group": "Pnma", "cell": {"a": 5.416, "b": 7.375, "c": 5.144}, "sites": [["Ho", "4c", 0.068, 0.25, 0.482], ["Co", "4a", 0, 0, 0], ["O", "4c", 0.4747, 0.25, 0.5957], ["O", "8d", 0.1999, 0.5485, 0.6952]]}}, "values": {"volume_Å3_per_atom": 10.06, "density_g_per_cm3": 8.98, "formation_energy_eV_per_atom": -2.609, "band_gap_eV": 1.66, "least_direct_gap_eV": 1.66, "magnetic_order_without_4f_moments": "none"}, "measured": ["Measured at an unlisted temperature: a = 5.416 Å, b = 7.375 Å and c = 5.144 Å (Alonso et al., Journal of Materials Chemistry 16, 1555, 2006; COD 7221402). The relaxed volume is 2.1% smaller. In the measured cell, the relaxed fractional coordinates put every atom within 0.05 Å of its measured place."], "notes_on_the_results": {"notes": ["Relaxed HoCoO₃: space group Pnma, 20 atoms in the primitive cell, 10.06 Å³ per atom, 8.98 g/cm³", "Neighbours: Ho has 8 O at 2.19 to 2.57 Å [1 more O at 3.02 Å]. Co has 6 O (2 at 1.91 and 4 at 1.93 Å) [CoO₆ octahedron]. O1 has 2 Co at 1.91 Å (147° apart) and 2 Ho at 2.19 and 2.24 Å. O2 has 2 Co at 1.93 Å (147° apart) and 3 Ho (1 at 2.24, 1 at 2.40 and 1 at 2.57 Å). The shortest Ho–Co distance is 2.95 Å, Ho–Ho 3.57 Å and Co–Co 3.67 Å.", "Formation energy: −2.609 eV per atom, from hcp Ho (space group P6_3/mmc), ferromagnetic fcc Co (space group Fm-3m, not its usual form) and O₂ molecules.", "Magnetism: no moments. No lower state came from starting with parallel or opposed spins. Ho's 4f moment is left out, since its 4f electrons are held in the core.", "Band gap (MS2): 1.66 eV, direct, at Γ."]}, "run_times": {"this_calculation": ["VASP, MS2 single point, 4 runs (20 atoms, light settings): from 4.2 min (24 k-points) to 2.9 h (64 k-points, spin-polarised) on 4 vCPUs (AMD EPYC), summing to 5.6 h.", "VASP, MS2 single point, 5 runs: from 4.3 min (20 atoms, 96 k-points) to 1.9 h (40 atoms, 32 k-points, spin-polarised, light settings) on 16 vCPUs (AMD EPYC), summing to 2.6 h.", "The learned potential PET-OMat, finite-difference Hessian to precondition DFT's relaxation, 3 runs (20 atoms): 9 to 12 s each on 4 vCPUs, summing to 33 s.", "VASP, MS2 relaxation (20 atoms, 24 k-points, 4 steps): 7.2 min on 16 vCPUs (AMD EPYC).", "VASP, MS2 relaxation, 2 runs (20 atoms, 96 k-points, spin-polarised, 10 steps): 3.4 to 4.3 h each on 32 vCPUs (AMD EPYC).", "VASP, MS2 single point with band energies (20 atoms, 54 k-points, bands at 124 k-points): 10 min on 16 vCPUs (Intel Xeon).", "Together these used 315 vCPU-hours."]}}